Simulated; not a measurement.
{"material": "amorphous SiO₂/largely crystalline HfO₂ with an oxide layer of Tb, at 10.9×10¹⁴ cations/cm²", "family": "thinner and thicker dipole layers between amorphous silica and largely crystalline hafnia", "design": {"dopant": "Tb", "codopant": null, "share": 50, "cations": 12}, "added_cations_1e14_per_cm2": {"Tb": 10.88}, "method": "Learned potentials made this structure. NEP89 quenched the two films, and PET-MAD relaxed them, and then, with every mass set to 25 u, melted the middle of the stack at 5000 K, held it at 3200 K for 4.5 ps, cooled it to 1400 K in 9 ps and then to 100 K, and relaxed it. r²SCAN in our DFT code at 500 eV (PAW, Γ point, dipole correction) then relaxed it for up to 12 steps, towards 0.12 eV/Å. Atoms tagged 0 stayed where the potentials put them, and those tagged 2 moved as one body. The undoped stacks' and crystalline oxides' values were calculated beforehand in our DFT code, with the same PAW files. A threshold shift is the vacuum step of a blank, which is the same stack with a layer of HfO₂, less this stack's. The learned potential is poor for open 4f shells, so it melted Y in place of Tb, and only the DFT relaxation tells the two apart. There Tb is trivalent, with its 4f electrons held in the core, so their levels are left out of the gap. The blank's layer has as many cations as this one. What HSE06 adds to the blank is taken from a blank with eight. No cell was tested for whether bonds still join the silica to the hafnia.", "check_against_measurements": "At this dose the method failed its check. With La, Al and Y, mean shifts from the blank were 0.37 V off, where predicting no shift gives 0.29, though the three came out in the measured order. From the stack with no layer, which wasn't the check's zero, they were 0.20 V off. The measured values were interpolated or scaled from other doses, and the other elements and quantities are unchecked at this one. No measured shift was compared for Tb.", "limits": "There is no silicon channel, gate metal or fixed charge, and the layer was put at the interface by hand. The potentials have no explicit long-range electrostatics. PET-MAD's energies favour large dipoles more than r²SCAN's do, so it probably exaggerates differences between layers. The slab's free faces can set its gap. The melt's height is fixed by an assumed volume for each oxide, which the added thickness mostly repeats.", "note": "This is one small glass. Its step scatters from glass to glass by 0.6 to 1.2 V, depending on the layer, so only the mean of many is a prediction. A state's shares are as our DFT code divides it among the atoms, and another division would give other shares.", "caution": "Some of these results are doubtful; see the notes after them.", "zero_of_the_shifts": "The blank only adds HfO₂ to HfO₂, which should shift nothing, yet its vacuum step lies 0.41 ± 0.05 V from that of the stack with no layer, for an unknown cause. So the zero of these shifts is unsure by about that much, and those from the blank were mostly more negative than the measured ones.", "threshold_shift_of_all_cells_V": {"mean": -0.633, "standard_error": 0.089, "cells": 128, "mean_from_the_stack_with_no_layer": -0.223}, "r2SCAN": {"vacuum_step_hafnia_less_silica_eV": -1.003, "slab_gap_eV": 4.348, "highest_filled_state_shares": {"O": 0.95, "Si": 0.0, "Hf": 0.05, "Tb": 0.0}, "lowest_empty_state_shares": {"O": 0.57, "Si": 0.02, "Hf": 0.12, "Tb": 0.29}, "threshold_shift_V": -0.405, "largest_force_left_eV_per_angstrom": 0.489, "dopants": {"Tb": {"effective_coordination_number": 4.96, "oxygen_bond_angstrom": 2.275, "share_of_its_oxygens_on_Si": 0.62, "share_of_its_oxygens_on_Hf": 0.32}}, "Si_O_Si_bridges": 37, "oxygens_on_one_Si": 22, "O_O_bonds": 0}, "structure_from_the_learned_potentials": {"cell_angstrom": [10.5, 10.5, 31.0], "elements": "O O Si O O O O O O O Si O O O Si Si O O Si Si O O Si Si O O Si O Si Si O Si Si Si Si Si O Si Si O Si O Si O O O O O Si O O O O O O Si O O O O O O O Si O O Si O O O O O Hf O O Hf O O O O O Hf Hf Hf O Hf O O O O Hf O O O Hf O O Hf Hf O O O O O O O Hf O O O Hf Hf Hf O O O O O O O O Hf O O O Hf Hf Hf O Hf O Hf O O Hf O O O O Hf Hf Hf O O O O O O O O Tb O Tb O Tb O O Tb Tb Tb O Tb O O Tb O Tb Tb O O O Tb O Tb", "tags": "010111010010110100001001011111000111000000000101000011110111110111111000211212212211112222212211112211211212211121122121221121121222211211221221111111111111111111111111111111", "positions_angstrom": [[8.918, 8.432, 8.661], [1.559, 9.33, 13.269], [9.775, 1.052, 7.428], [9.63, 8.483, 11.24], [8.119, 6.598, 10.377], [5.44, 0.739, 11.212], [4.837, 8.443, 8.259], [1.536, 6.153, 17.935], [6.283, 1.078, 8.875], [0.777, 1.049, 6.84], [5.874, 6.478, 14.597], [5.702, 6.305, 5.831], [0.566, 0.347, 11.344], [4.883, 6.73, 10.3], [7.134, 6.383, 6.703], [1.431, 0.36, 12.721], [3.78, 4.45, 5.576], [2.109, 9.531, 5.716], [1.842, 8.138, 6.557], [5.511, 2.351, 8.23], [10.018, 6.888, 13.74], [2.535, 3.349, 7.53], [4.111, 5.93, 6.227], [8.774, 5.123, 10.555], [6.579, 3.515, 8.007], [2.913, 0.917, 12.222], [0.466, 1.464, 10.188], [2.22, 4.24, 10.1], [0.947, 6.666, 16.456], [8.462, 8.22, 10.191], [4.159, 5.885, 7.851], [8.142, 3.76, 7.729], [2.794, 3.078, 9.099], [5.13, 1.346, 14.998], [1.0, 4.182, 11.202], [9.888, 1.559, 14.728], [8.94, 2.442, 7.128], [2.239, 0.499, 6.414], [9.228, 8.556, 7.071], [8.087, 7.658, 6.301], [5.133, 6.892, 8.694], [8.111, 5.044, 6.704], [3.501, 2.99, 6.265], [4.367, 2.756, 9.298], [4.866, 2.257, 6.755], [0.092, 2.863, 10.93], [2.849, 6.98, 5.908], [4.582, 4.718, 12.02], [3.508, 9.333, 8.589], [3.264, 0.193, 7.695], [6.653, 6.576, 8.246], [2.259, 8.384, 8.126], [7.178, 9.295, 10.294], [1.482, 4.328, 12.73], [3.843, 0.339, 15.251], [4.07, 10.425, 11.55], [0.204, 7.961, 6.614], [10.428, 5.431, 10.885], [7.883, 1.288, 11.007], [5.565, 6.88, 13.022], [4.798, 5.278, 14.996], [5.134, 2.256, 13.63], [8.663, 4.085, 9.24], [6.777, 0.388, 10.289], [3.496, 9.745, 10.158], [8.208, 4.445, 11.933], [4.496, 6.343, 11.856], [1.915, 1.765, 9.511], [9.541, 0.038, 15.243], [9.102, 10.183, 6.819], [2.8, 1.732, 5.483], [9.939, 0.973, 9.048], [10.321, 7.919, 25.091], [3.272, 7.464, 19.889], [5.043, 2.503, 21.514], [6.82, 2.671, 25.093], [1.553, 5.066, 21.717], [1.574, 3.964, 25.465], [3.321, 1.196, 23.703], [5.116, 7.771, 21.55], [10.319, 9.17, 23.507], [3.321, 2.669, 25.091], [5.052, 0.93, 20.138], [10.301, 8.893, 21.414], [10.251, 10.207, 19.847], [8.566, 6.324, 20.259], [8.571, 1.525, 25.517], [3.321, 6.446, 23.705], [6.822, 6.446, 23.705], [8.569, 9.214, 25.465], [8.571, 5.333, 23.992], [8.588, 10.311, 21.844], [10.322, 6.448, 23.701], [1.57, 1.523, 25.515], [1.563, 0.996, 20.1], [6.874, 5.057, 19.908], [3.295, 10.222, 19.973], [10.348, 3.66, 21.336], [3.321, 7.92, 25.092], [5.07, 1.523, 25.517], [1.495, 10.297, 21.824], [8.772, 2.449, 13.88], [10.32, 1.197, 23.704], [5.113, 6.61, 18.055], [8.622, 0.985, 18.088], [5.071, 6.773, 25.517], [5.08, 6.318, 20.082], [6.82, 9.169, 23.508], [10.32, 3.92, 23.511], [6.856, 10.226, 19.922], [6.843, 8.903, 21.422], [8.557, 1.074, 20.122], [6.822, 7.918, 25.092], [1.519, 7.77, 21.624], [10.224, 4.936, 19.709], [5.066, 3.964, 25.466], [8.567, 3.966, 25.467], [3.384, 4.958, 19.713], [6.821, 1.196, 23.705], [3.337, 2.179, 19.582], [8.573, 6.773, 25.517], [5.071, 0.083, 23.992], [8.555, 7.746, 21.702], [8.55, 2.577, 21.519], [3.32, 3.92, 23.507], [3.344, 3.652, 21.281], [6.773, 3.647, 21.338], [1.569, 0.084, 23.99], [5.045, 5.025, 21.8], [5.07, 5.334, 23.993], [5.07, 9.214, 25.465], [8.569, 0.085, 23.992], [6.82, 3.918, 23.509], [2.364, 6.771, 15.622], [3.3, 8.846, 21.416], [1.569, 9.214, 25.463], [10.384, 2.322, 19.722], [8.636, 5.076, 21.846], [3.321, 9.168, 23.508], [10.321, 2.67, 25.093], [1.553, 6.368, 20.078], [1.57, 5.334, 23.993], [1.569, 6.773, 25.517], [1.376, 0.756, 17.998], [7.482, 6.176, 14.782], [1.624, 2.532, 21.521], [0.78, 1.385, 13.81], [10.262, 7.478, 19.817], [6.754, 2.264, 19.643], [6.556, 0.679, 15.349], [3.271, 1.49, 17.274], [6.927, 7.585, 19.717], [8.846, 8.336, 15.029], [5.095, 10.281, 21.852], [3.613, 5.439, 17.031], [5.184, 0.403, 18.057], [0.165, 8.082, 16.406], [7.11, 2.549, 12.456], [9.316, 4.927, 14.157], [10.066, 9.998, 17.524], [4.969, 2.527, 16.193], [6.148, 8.574, 17.693], [4.473, 9.361, 12.64], [10.15, 2.564, 15.98], [0.78, 7.491, 12.137], [3.042, 6.921, 12.359], [3.547, 8.57, 14.286], [3.582, 3.91, 13.617], [10.45, 5.393, 16.088], [8.099, 8.707, 16.999], [2.436, 3.546, 16.959], [6.784, 1.694, 17.302], [5.45, 7.824, 15.47], [0.421, 3.675, 17.635]]}, "structure_after_r2SCAN": {"cell_angstrom": [10.5, 10.5, 31.0], "elements": "O O Si O O O O O O O Si O O O Si Si O O Si Si O O Si Si O O Si O Si Si O Si Si Si Si Si O Si Si O Si O Si O O O O O Si O O O O O O Si O O O O O O O Si O O Si O O O O O Hf O O Hf O O O O O Hf Hf Hf O Hf O O O O Hf O O O Hf O O Hf Hf O O O O O O O Hf O O O Hf Hf Hf O O O O O O O O Hf O O O Hf Hf Hf O Hf O Hf O O Hf O O O O Hf Hf Hf O O O O O O O O Tb O Tb O Tb O O Tb Tb Tb O Tb O O Tb O Tb Tb O O O Tb O Tb", "tags": "010111010010110100001001011111000111000000000101000011110111110111111000211212212211112222212211112211211212211121122121221121121222211211221221111111111111111111111111111111", "positions_angstrom": [[8.918, 8.432, 8.661], [1.677, 9.25, 13.178], [9.775, 1.052, 7.428], [9.44, 8.522, 11.322], [8.068, 6.589, 10.358], [5.468, 0.761, 11.191], [4.837, 8.443, 8.259], [1.843, 5.685, 17.501], [6.283, 1.078, 8.875], [0.777, 1.049, 6.84], [6.076, 6.316, 14.382], [5.702, 6.305, 5.831], [0.61, 0.307, 11.34], [4.903, 6.712, 10.259], [7.134, 6.383, 6.703], [1.534, 0.291, 12.692], [3.78, 4.45, 5.576], [2.109, 9.531, 5.716], [1.842, 8.138, 6.557], [5.511, 2.351, 8.23], [10.327, 6.726, 13.435], [2.535, 3.349, 7.53], [4.111, 5.93, 6.227], [8.714, 5.114, 10.522], [6.579, 3.515, 8.007], [2.982, 0.86, 12.186], [0.476, 1.436, 10.186], [2.169, 4.269, 10.029], [1.259, 6.18, 16.008], [8.372, 8.214, 10.174], [4.159, 5.885, 7.851], [8.142, 3.76, 7.729], [2.794, 3.078, 9.099], [5.243, 1.39, 14.68], [0.935, 4.172, 11.093], [9.942, 1.341, 14.559], [8.94, 2.442, 7.128], [2.239, 0.499, 6.414], [9.228, 8.556, 7.071], [8.087, 7.658, 6.301], [5.133, 6.892, 8.694], [8.111, 5.044, 6.704], [3.501, 2.99, 6.265], [4.367, 2.756, 9.298], [4.866, 2.257, 6.755], [0.053, 2.839, 10.871], [2.849, 6.98, 5.908], [4.368, 4.675, 11.89], [3.508, 9.333, 8.589], [3.264, 0.193, 7.695], [6.653, 6.576, 8.246], [2.259, 8.384, 8.126], [7.071, 9.248, 10.21], [1.311, 4.277, 12.652], [4.135, 0.202, 14.934], [4.126, 10.403, 11.498], [0.204, 7.961, 6.614], [10.376, 5.424, 10.785], [7.931, 1.18, 10.977], [5.461, 6.807, 12.908], [5.164, 5.032, 14.82], [4.968, 2.388, 13.441], [8.663, 4.085, 9.24], [6.779, 0.359, 10.26], [3.466, 9.747, 10.138], [8.167, 4.366, 11.85], [4.424, 6.262, 11.74], [1.932, 1.76, 9.529], [9.61, -0.231, 14.852], [9.102, 10.183, 6.819], [2.8, 1.732, 5.483], [9.939, 0.973, 9.048], [10.606, 7.39, 24.6], [3.557, 6.959, 19.448], [5.348, 2.0, 21.018], [7.106, 2.142, 24.602], [1.864, 4.55, 21.227], [1.859, 3.436, 24.974], [3.606, 0.667, 23.213], [5.404, 7.275, 21.086], [10.604, 8.642, 23.016], [3.606, 2.141, 24.6], [5.362, 0.442, 19.641], [10.597, 8.368, 20.936], [10.566, 9.696, 19.385], [8.87, 5.821, 19.789], [8.856, 0.997, 25.027], [3.606, 5.918, 23.215], [7.107, 5.917, 23.214], [8.855, 8.686, 24.974], [8.856, 4.805, 23.502], [8.869, 9.776, 21.356], [10.607, 5.92, 23.211], [1.855, 0.995, 25.025], [1.827, 0.5, 19.635], [7.18, 4.551, 19.415], [3.593, 9.737, 19.425], [10.607, 3.136, 20.87], [3.606, 7.391, 24.602], [5.356, 0.995, 25.026], [1.81, 9.783, 21.334], [9.07, 2.38, 13.643], [10.606, 0.668, 23.214], [5.435, 6.225, 17.661], [8.739, 0.238, 17.7], [5.357, 6.245, 25.026], [5.401, 5.842, 19.626], [7.105, 8.641, 23.018], [10.605, 3.392, 23.02], [7.078, 9.687, 19.482], [7.136, 8.372, 20.97], [8.834, 0.538, 19.676], [7.108, 7.39, 24.601], [1.807, 7.268, 21.162], [10.52, 4.428, 19.246], [5.352, 3.436, 24.975], [8.853, 3.437, 24.976], [3.725, 4.449, 19.196], [7.106, 0.668, 23.214], [3.606, 1.716, 19.153], [8.858, 6.245, 25.027], [5.356, -0.445, 23.501], [8.869, 7.215, 21.253], [8.828, 2.052, 21.088], [3.606, 3.391, 23.016], [3.639, 3.15, 20.792], [7.076, 3.143, 20.854], [1.855, -0.444, 23.499], [5.335, 4.511, 21.318], [5.356, 4.806, 23.502], [5.355, 8.685, 24.975], [8.855, -0.444, 23.501], [7.106, 3.39, 23.018], [2.659, 6.046, 15.142], [3.59, 8.376, 20.917], [1.854, 8.686, 24.972], [10.599, 1.798, 19.264], [8.92, 4.554, 21.36], [3.606, 8.64, 23.017], [10.606, 2.141, 24.602], [1.843, 5.883, 19.628], [1.855, 4.806, 23.502], [1.855, 6.245, 25.026], [1.612, 0.351, 17.552], [7.697, 6.098, 14.326], [1.888, 2.031, 21.032], [0.944, 1.292, 13.838], [10.557, 6.977, 19.342], [7.099, 1.783, 19.179], [6.797, 0.923, 14.575], [3.544, 1.097, 16.917], [7.264, 7.078, 19.298], [8.995, 8.072, 14.499], [5.342, 9.78, 21.366], [3.959, 4.898, 16.76], [5.579, 0.034, 17.561], [0.624, 7.666, 15.939], [7.157, 2.377, 12.523], [9.608, 4.714, 13.73], [10.368, 9.478, 17.078], [5.25, 2.348, 16.072], [6.524, 8.238, 17.373], [4.605, 9.254, 12.451], [9.915, 2.111, 15.982], [0.856, 7.592, 11.837], [3.006, 6.945, 12.171], [3.747, 8.341, 14.056], [3.41, 3.979, 13.608], [10.676, 4.966, 15.709], [8.462, 8.174, 16.557], [2.611, 3.093, 16.387], [7.236, 1.423, 16.818], [5.688, 7.67, 15.257], [0.652, 3.275, 17.259]]}, "notes_on_the_results": {"known_limit": "Where our DFT code holds a lanthanide's 4f shell in the core, it uses pslibrary's PAW files with an added f projector. That projector was set by agreement with VASP, so a repeat in VASP isn't wholly independent. "}, "run_times": ["melt and quench of 2 cells with the learned potential PET-MAD, 64 runs (174 atoms): 2,714 to 5,619 s each on 4 vCPUs (AMD EPYC, Intel Xeon).", "r²SCAN relaxation in our DFT code, 128 runs (174 atoms): 144 to 793 s each on 16 vCPUs (AMD EPYC, Intel Xeon).", "HSE06 single point in our DFT code, 4 runs (174 atoms): 538 to 1,112 s each on 16 vCPUs (AMD EPYC, Intel Xeon)."]}